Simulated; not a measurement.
{"formula": "AuSn", "space_group": "I4/mmm", "property": "electric field gradients and quadrupole couplings", "method": {"name": "r²SCAN", "program": "dft", "known_error": "These runs use's own PAW data, which differ from the ground state's."}, "notes": ["The gradients are for atoms at rest. Vzz is the tensor's principal value of largest size. A coupling is the size of eQVzz/h, for the isotope's tabulated quadrupole moment Q (Stone, IAEA, INDC(NDS)-0833, 2021).", "Spin–orbit coupling is left out, which can move the gradients at and beside Au and Sn. In our tests it moved some heavy elements' by next to nothing, and Bi's in Bi₂Se₃ by over half."], "caution": "Some of these results are doubtful; see the notes after them.", "structure": {"cell": {"a": 8.174, "c": 5.624}, "sites": [["Au", "8i", 0.2415, 0, 0], ["Sn", "8j", 0.2239, 0.5, 0]], "relaxed_in": "r²SCAN", "starting_structure": "a calculated one from the Alexandria database"}, "values": {"sites": {"Au": {"Vzz_1e21_V_per_m2": -5.14, "asymmetry": 0.42, "Vzz_axis": "at right angles to c", "isotope": "197Au", "quadrupole_coupling_size_MHz": 68.0, "highest_NQR_line_MHz": 35.0}, "Sn": {"Vzz_1e21_V_per_m2": 2.05, "asymmetry": 0.81}}}, "ground_state": {"method": "r²SCAN", "program": "dft", "energy_above_hull_meV_per_atom": 93, "magnetic_order": "none"}, "notes_on_the_results": {"notes": ["By Löwdin's projections in the DFT code, Au's d orbitals hold 9.65 electrons, and dxy + dx²−y² − (dxz + dyz)/2 − dz² is 0.00, with z along the axis of Vzz. These counts move charge from anions to cations, so they compare only between sites with like neighbours, and to about 0.03 electron. A positive imbalance makes Vzz more positive, but uneven p orbitals, which aren't counted, often outweigh it.", "The gradient at Au is less sure than the known error says. Those of linear gold(I) were 11 to 38% too small, and those of square-planar gold(III) up to 1.9 mm/s off, most of all where the measured one is near zero.", "At Sn, a coarser mesh of k-points may change the gradient by up to a quarter, or by 0.04 × 10²¹ V/m² where it is small.", "Where the asymmetry is near 1, Vzz's sign and axis say little.", "The remaining notes are on the crystal's structure and ground state.", "The crystal's relaxation began in space group I4/m with 8 atoms in the primitive cell, and ended within 0.03 Å of the higher symmetry of space group I4/mmm.", "The crystal lies 93 meV per atom above another structure of this formula, a measured one (COD 1510301) in space group P6_3/mmc."]}, "run_times": {"this_property": ["r²SCAN single point with electric field gradients (8 atoms, 2,592 k-points): 91 s on 4 vCPUs (Intel Xeon).", "r²SCAN single point with electric field gradients on a coarser k-mesh as a check (8 atoms, 1,215 k-points): 77 s on 4 vCPUs (Intel Xeon).", "r²SCAN single point (8 atoms, 500 k-points): 28 s on 4 vCPUs (AMD EPYC).", "Together these used 13 vCPU-minutes."]}}